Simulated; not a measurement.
{"material": "A free film of monoclinic (P2₁/c) HfO2 with (111) faces, 3 layers of cations thick, at its crystal's own lattice, with 4 × (O replaced by 2 F) on each face of the cell", "series": ["A free film of monoclinic (P2₁/c) HfO2 with (111) faces, 3 layers of cations thick, at its crystal's own lattice, with both faces ended alike. What changes is the ending.", "A free film of monoclinic (P2₁/c) HfO2 with (111) faces, at its crystal's own lattice, with 4 × (O replaced by 2 F) on each face of the cell. What changes is the thickness.", "A free film of HfO2 with faces that come from the fluorite cube's {111}, 3 layers of cations thick, at its crystal's own lattice, with 4 × (O replaced by 2 F) on each face of the cell. What changes is the phase and its face.", "A free film of a compound in the phase monoclinic (P2₁/c) with (111) faces, 3 layers of cations thick, at its crystal's own lattice, with 4 × (O replaced by 2 F) on each face of the cell. What changes is the compound."], "method": "Plane-wave PAW DFT in VASP 6.6.1, with static nuclei and a 600 eV cutoff, on a neutral periodic film of Hf12O16F16 with 14 Å of vacuum and a dipole correction. It was cut from the crystal's r²SCAN+rVV10 structure (indexed on a cell of 5.087, 5.183 and 5.249 Å at 90.0°, 99.3° and 90.0°), with a face of 7.262 × 7.377 Å at 114.9°. Energies are on a 1×2 k-mesh that is shifted off Γ. Levels are on a 2×2 one with Γ, which can miss a band's edge, and so are HSE06's energies, as differences from r²SCAN+rVV10's. One-shot HSE06 is HSE06's energy and levels on r²SCAN+rVV10's orbitals, without self-consistency. There is no vibrational energy, substrate or electrode. The learned potential PET-MAD, with an electrostatic term of ours, relaxed 1664 arrangements of a face on 3 cuts of the crystal, with the inside held, and then 71 whole films. It also relaxed 4 starts made from the forms that like films take at another thickness or strain, in a smaller cell or in a like compound. With steps from PET-MAD, r²SCAN+rVV10 relaxed 9 structures, and this is the lowest that keeps the phase. The others ended +0.33, +0.41, +0.49, +0.55, +0.79, +0.82, +0.91 and +1.07 eV from it. No larger cell was searched, and no other phase unless this film or a like one fell into it. Every atom was free, with no symmetry. The other functionals' values are single points on that structure and on its crystal's. By our own marks, a film keeps its phase if at most a twentieth of its middle layers' bonds break, as few are new, and as vectors they lie within 0.42 Å of the crystal's on average. A bond that moves by over 1.2 Å counts as broken.", "known_errors": ["We have no measured energy for this sort of ending.", "The crystals' ionisation energies in HSE06, one-shot or self-consistent, against 9 from photoemission on oxides and GaN: 7% off on average (our mark is 10%), and 3 are too large in size; the changes between them are 71% off (mark 50%), and 24 of 27 go the right way. This missed our marks.", "A search with twice the effort, from another seed, found a lower form, by over 0.02 J/m², in 3 of 34 films with an ending or moved ions that keep their phase. The largest gain was 0.09 J/m², or 8% of their mean surface energy.", "The records give the forms so found, but a film with no such start may have missed as much.", "In PBEsol, Quantum ESPRESSO's energies for each area differ from VASP's by 1.1% on average, in 82 of our bare films.", "On average over the 348 of our bare HfO2 films that had both, one-shot HSE06 differs from self-consistent HSE06 by 0.3% in the energy for each area, +0.05 eV (+0.6%) in the ionisation energy and +0.13 eV (+2.5%) in the gap.", "Another code, our DFT code, with its own PAW files, puts the polar, antipolar and tetragonal crystals' r²SCAN+rVV10 energies over the monoclinic's within 2.1 meV per cation of VASP's, and within 3.5%."], "doubts": ["Some of these results are doubtful; see the notes after them."], "thickness_at_the_crystal's_density_nm": 0.84, "r²SCAN+rVV10_phase": "Of the 37 bonds that its middle has as cut, it has broken 1, and it has made 0 new. As vectors they lie 0.29 Å from the crystal's. The coordination there is 6.2. So it keeps its phase.", "energies": {"about": "The film's energy over that of its crystal and the gases, for the area of its two faces, so it's their mean. The cell takes up 16 HF and gives off 8 H2O, as free molecules at 0 K.", "surface_energy_J_per_m2": {"r²SCAN+rVV10": -0.821, "r²SCAN": -1.006, "PBEsol": -0.794, "LDA": -0.848, "one-shot HSE06": -0.911, "HSE06": -0.917}, "the_compound's_usual_phase": "monoclinic (P2₁/c)", "the_film's_energy_over_that_phase's_crystal_and_the_gases_meV_per_cation": {"r²SCAN+rVV10": -415.2, "r²SCAN": -508.7, "PBEsol": -401.5, "LDA": -428.7, "one-shot HSE06": -460.5, "HSE06": -463.5}, "coverage": "8.23 × (O replaced by 2 F) per nm²", "energy_of_the_change_from_the_bare_film_eV": {"for": "each (O replaced by 2 F)", "r²SCAN+rVV10": -1.916, "r²SCAN": -1.876, "PBEsol": -1.651, "LDA": -1.876, "one-shot HSE06": -1.702, "HSE06": -1.704, "methods_agree_on_the_sign": "yes"}}, "r²SCAN+rVV10_stress": {"about": "The film's stress beyond its crystal's, as the mean of its two faces. It's positive where a face would shrink, and x is along the cell's first axis.", "surface_stress_N_per_m": {"xx": 0.52, "yy": -0.5, "xy": -0.16}}, "levels_eV": {"the_top's_vacuum_over_the_bottom's": {"r²SCAN+rVV10": 1.05, "r²SCAN": 1.06, "PBEsol": 0.99, "LDA": 0.97, "HSE06": 1.12}, "about_the_edges": "Against the vacuum beside each face. The film's own edges are its last filled and first empty levels, wherever in the film they lie. The crystal's edges are those of the bulk, placed by the mean potential at the middle layers' cations, so they leave out surface states and confinement.", "the_film's_own_edges": {"r²SCAN+rVV10": {"top": {"ionisation_energy": 9.82, "electron_affinity": 4.49}, "bottom": {"ionisation_energy": 8.77, "electron_affinity": 3.43}, "gap": 5.34}, "one-shot HSE06": {"top": {"ionisation_energy": 10.58, "electron_affinity": 3.97}, "bottom": {"ionisation_energy": 9.52, "electron_affinity": 2.91}, "gap": 6.61}, "HSE06": {"top": {"ionisation_energy": 10.72, "electron_affinity": 4.21}, "bottom": {"ionisation_energy": 9.6, "electron_affinity": 3.09}, "gap": 6.51}}, "the_crystal's_edges": {"r²SCAN+rVV10": {"top": {"ionisation_energy": 9.57, "electron_affinity": 5.02}, "bottom": {"ionisation_energy": 8.52, "electron_affinity": 3.96}, "gap": 4.56}, "one-shot HSE06": {"top": {"ionisation_energy": 10.31, "electron_affinity": 4.56}, "bottom": {"ionisation_energy": 9.25, "electron_affinity": 3.5}, "gap": 5.75}, "HSE06": {"top": {"ionisation_energy": 10.45, "electron_affinity": 4.8}, "bottom": {"ionisation_energy": 9.34, "electron_affinity": 3.68}, "gap": 5.65}}, "change_in_the_crystal's_ionisation_energy_from_the_bare_film_as_the_faces'_mean": {"r²SCAN+rVV10": 1.68, "one-shot HSE06": 1.67, "HSE06": 1.82, "methods_agree_on_the_sign": "yes"}, "a_triplet's_energy_over_this_state_in_r²SCAN+rVV10": "about 5.5. "}, "r²SCAN+rVV10_structure": {"about": "Coordinations are Hoppe's effective ones, with their weighted bond lengths. An anion's charge is Bader's, with its hydrogens'. A face's anions are those down to 1.2 Å under its outer layer of cations.", "space_group_within_0.05_A": "P1", "its_cut_leaves_two_like_faces": false, "the_crystal": {"coordination": 6.8, "bond_A": 2.125, "bader_charge_e": 2.65, "anions": ["4 O on 3 cations at 2.08 Å, -1.30 e", "4 O on 4 cations at 2.19 Å, -1.35 e"]}, "layers_of_cations_from_the_top": {"coordination": [6.2, 6.2, 6.1], "bond_A": [2.073, 2.09, 2.071], "bader_charge_e": [2.72, 2.68, 2.72]}, "each_face's_anions_and_any_foreign_ones_inside": {"top": ["3 F on 1 cation at 1.89 Å, -0.66 e", "5 F on 2 cations at 2.11 Å, -0.74 e", "2 O on 3 cations at 2.08 Å, -1.29 e", "1 O on 4 cations at 2.20 Å, -1.35 e"], "bottom": ["2 F on 1 cation at 1.89 Å, -0.66 e", "5 F on 2 cations at 2.15 Å, -0.75 e", "4 O on 3 cations at 2.08 Å, -1.30 e"], "inside": ["1 F on 3 cations at 2.29 Å, -0.79 e"]}, "cell_A": [[7.262, 0.0, 0.0], [-3.105, 6.691, 0.0], [0.0, 0.0, 25.5]], "fractional_positions": {"F": "0.2010 0.0273 0.7252; 0.2742 0.4366 0.6988; 0.5232 0.2769 0.6443; 0.9508 0.1670 0.6411; 0.4833 0.7740 0.6270; 0.1206 0.9098 0.6245; 0.0775 0.5475 0.6012; 0.7381 0.6277 0.5964; 0.2217 0.1534 0.4110; 0.4153 0.5176 0.3649; 0.6664 0.3514 0.3193; 0.5926 0.7844 0.2997; 0.9716 0.7749 0.2847; 0.8950 0.1580 0.2800; 0.4301 0.0109 0.2782; 0.2107 0.5386 0.2747", "Hf": "0.2297 0.1926 0.6665; 0.9866 0.2805 0.5627; 0.5478 0.3476 0.5612; 0.5774 0.8435 0.5573; 0.0265 0.7685 0.5549; 0.3546 0.9439 0.4517; 0.9037 0.0207 0.4493; 0.3960 0.4434 0.4482; 0.9509 0.4998 0.4420; 0.7328 0.6380 0.3454; 0.7004 0.0863 0.3348; 0.2289 0.7611 0.3141", "O": "0.2588 0.2752 0.5831; 0.6787 0.1506 0.5691; 0.8968 0.9666 0.5415; 0.3133 0.8518 0.5342; 0.8710 0.4855 0.5215; 0.5097 0.5743 0.5182; 0.4467 0.2203 0.4887; 0.0701 0.2945 0.4838; 0.6220 0.9377 0.4724; 0.0382 0.8261 0.4679; 0.2592 0.6335 0.4436; 0.6873 0.5360 0.4218; 0.8399 0.2385 0.4019; 0.8234 0.9117 0.3752; 0.4199 0.9347 0.3735; 0.0090 0.6385 0.3681"}}, "notes_on_the_results": {"doubts": ["It was cut through a plane of cations, which left at least one face grooved or stepped, with its outer plane only partly filled. Its layers here are equal groups of cations in order of their heights as cut, and one may span two planes. It's so thin that our marks say little about its phase.", "It lies on another cut of the crystal than the one that breaks the fewest bonds, on which it ended higher or left its phase. Like films may lie on either cut, and a difference between them can be mainly due to that.", "The bare film that its change counts from lies on another cut of the crystal, so that change includes rearranging the film from one cut to the other."]}, "run_times": ["a crystal's r²SCAN+rVV10 relaxation in VASP, with steps from PET-MAD, 3 runs (12 to 24 atoms): 415 to 482 s each on 16 vCPUs (AMD EPYC).", "a search of the faces with the learned potential PET-MAD, 7 runs (36 to 44 atoms): 206 to 477 s each on 16 vCPUs (AMD EPYC, Intel Xeon).", "a film's r²SCAN+rVV10 relaxation in VASP, with steps from PET-MAD, 10 runs (36 to 44 atoms): 345 to 886 s each on 16 vCPUs (AMD EPYC, Intel Xeon).", "relaxations with the learned potential PET-MAD, 5 runs (36 to 44 atoms): 20 to 75 s each on 8 vCPUs (AMD EPYC, Intel Xeon).", "a film's single points in VASP, in r²SCAN+rVV10, r²SCAN, PBEsol and the LDA, with Bader's charges by critic2, 2 runs (36 to 44 atoms): 621 to 674 s each on 16 vCPUs (AMD EPYC, Intel Xeon).", "a film's r²SCAN+rVV10 single point in VASP, as a triplet (44 atoms): 509 s on 16 vCPUs (Intel Xeon).", "a film's one-shot HSE06 single point in VASP, after one in r²SCAN+rVV10, 2 runs (36 to 44 atoms): 667 to 800 s each on 16 vCPUs (AMD EPYC).", "a film's HSE06 single point in VASP, after one in r²SCAN+rVV10, 2 runs (36 to 44 atoms): 2,083 to 6,443 s each on 32 vCPUs (AMD EPYC).", "a crystal's single points in VASP, in r²SCAN+rVV10, r²SCAN, PBEsol and the LDA, with Bader's charges by critic2 (12 atoms): 330 s on 8 vCPUs (AMD EPYC).", "a crystal's one-shot HSE06 single point in VASP, after one in r²SCAN+rVV10, 2 runs (12 atoms): 135 to 345 s each on 8 vCPUs (AMD EPYC).", "a crystal's HSE06 single point in VASP, after one in r²SCAN+rVV10, 2 runs (12 atoms): 583 to 718 s each on 32 vCPUs (AMD EPYC, Intel Xeon).", "a crystal's single points in VASP, in r²SCAN+rVV10, r²SCAN, PBEsol and the LDA, with Bader's charges by critic2 (12 atoms): 176 s on 16 vCPUs (AMD EPYC).", "a crystal's r²SCAN+rVV10 relaxation in VASP, with steps from PET-MAD, 6 runs (12 atoms): 264 to 519 s each on 8 vCPUs (AMD EPYC).", "a molecule's r²SCAN+rVV10 relaxation in VASP, and its single points in the other functionals, 2 runs (2 to 3 atoms): 457 to 496 s each on 16 vCPUs (AMD EPYC)."]}